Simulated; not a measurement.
{"formula": "FeSbTe", "space_group": "P2_1/c", "property": "Mössbauer parameters", "of": {"nucleus": "121Sb"}, "method": {"name": "r²SCAN", "program": "dft", "known_error": "In our tests its isomer shifts missed 16 measured ones by 0.5 mm/s on average, and its quadrupole couplings missed 83 measured ones of various elements, three of them Sb's, by 10% in the median."}, "notes": ["The parameters are for atoms at rest. Velocities are for the γ ray of 37.13 keV. The coupling is eQVzz, for the ground level's tabulated quadrupole moment Q of −543 mb (Stone, IAEA, INDC(NDS)-0833, 2021).", "The hyperfine field rests on the calculated magnetic order, leaves out its orbital and dipolar parts, and isn't given as a value. At Sb in Pd₂MnSb it was 15% too large (Phys. Rev. C 13, OSTI 7362589).", "The isomer shift is against InSb, from the density at the nucleus by a straight line that is fitted to the measured shifts of 16 sites. In our tests that line put InSb itself at +0.47 mm/s, and not at zero. How well it ranks similar crystals hasn't been tested.", "Spin–orbit coupling is left out, which can move the gradients at and beside Sb and Te. In our tests it moved some heavy elements' by next to nothing, and Bi's in Bi₂Se₃ by over half.", "The gradients are those of the magnetic state, whose order, uneven filling of the orbitals or slight distortion can give a site a gradient or an asymmetry that the structure's symmetry forbids.", "The remaining notes are on the crystal's structure and ground state.", "A non-collinear magnetic order, of which none was calculated, may be lower.", "r²SCAN can give a metal moments that are too large, or that the real one lacks, and can choose the wrong order."], "values": {"sites": {"Sb": {"isomer_shift_mm_per_s": -0.62, "quadrupole_coupling_mm_per_s": -12.61, "Vzz_1e21_V_per_m2": 28.8, "asymmetry": 0.59, "Vzz_axis": "at 79° to its shortest bond (to Fe)", "contact_hyperfine_field_T": null}}}, "structure": {"cell": {"a": 6.573, "b": 6.41, "c": 6.565, "beta": 112.06}, "sites": [["Fe", "4e", 0.2474, 0.0008, 0.2469], ["Sb", "4e", 0.3581, 0.1459, 0.6417], ["Te", "4e", 0.1496, 0.6373, 0.3484]], "relaxed_in": "r²SCAN", "starting_structure": "a calculated one from the Materials Project"}, "ground_state": {"method": "r²SCAN", "program": "dft", "energy_above_hull_meV_per_atom": 82, "magnetic_order": "antiferromagnetic"}, "notes_on_the_results": {"notes": ["At Sb the calculation gives a contact hyperfine field of size 4.6 T.", "By Löwdin's projections, Sb's valence shell holds 1.74 s and 3.35 p electrons, of which the p orbital along the axis of Vzz holds 0.94 electrons, and the two across it 1.21 each on average. These counts move charge from anions to cations, so they compare only between sites with like neighbours, and to about 0.03 electron. In our tests such counts followed large changes of a gradient, but not always those of about 10%. In a few test crystals an s electron was worth about −19 mm/s of shift, and a p electron +1."]}, "run_times": {"this_property": ["r²SCAN single point with electric field gradients, 2 runs (12 atoms, spin-polarised): 81 s (352 k-points) and 3.0 min (720 k-points) on 16 vCPUs (AMD EPYC).", "r²SCAN single point (12 atoms, 352 k-points, spin-polarised): 2.0 min on 16 vCPUs (AMD EPYC).", "Together these used 1.7 vCPU-hours."]}}